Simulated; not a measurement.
{"formula": "Tl3CeTe3", "space_group": "P2_1/m", "property": "Bader charges", "method": {"name": "r²SCAN+rVV10, with Bader's analysis of the density", "program": "our DFT code", "known_error": "In our tests on over 100 crystals, our DFT code's and VASP's mean charges of an element differed by 0.01 e in the median, and by about 0.3 e at most, in perchlorates, where our DFT code's match a calculation with all the electrons."}, "notes": ["Sites are numbered by element in the order of the structure's list, and are given only where an element's atoms differ by 0.05 e or more.", "A Bader charge is not an oxidation state: in a salt it's usually smaller, and in an alloy it also counts how the atoms share the space.", "Our own script averages the atoms' charges, and gives any maximum of the density on a bond between two like atoms of a non-metal or metalloid to those atoms.", "The values leave out spin–orbit coupling.", "The remaining notes are on the crystal's structure and ground state.", "r²SCAN leaves the 4f electron of trivalent Ce at the Fermi level, which can make an insulator a metal. A partly filled 4f shell has several states in r²SCAN, and a calculation can end in one that is up to 0.1 eV per atom above the lowest.", "Beside the open 4f shell of trivalent Ce, Eu or Yb, the gap in r²SCAN+rVV10 usually opens at the 4f levels, and was 4 to 8 times too narrow in our tests on five oxides.", "With spin–orbit coupling a gap in r²SCAN+rVV10 is usually too narrow, so it needn't be nearer the real one than the gap without.", "r²SCAN+rVV10 can choose the wrong magnetic order, or give one to a crystal that really has none."], "caution": "The crystal's structure or ground state is in some doubt; see the notes after the results.", "structure": {"cell": {"a": 9.305, "b": 4.605, "c": 12.646, "beta": 101.59}, "sites": [["Tl", "2e", -0.0482, 0.25, 0.1029], ["Tl", "2e", 0.6638, 0.25, 0.6617], ["Tl", "2e", 0.4759, 0.25, 0.1461], ["Ce", "2e", 0.1688, 0.25, 0.6236], ["Te", "2e", 0.0671, 0.25, 0.361], ["Te", "2e", 0.2837, 0.25, 0.8774], ["Te", "2e", 0.6131, 0.25, 0.4077]], "relaxed_in": "r²SCAN+rVV10", "starting_structure": "a calculated one from the Alexandria database"}, "values": {"mean_charges_e": {"Tl": 0.41, "Ce": 1.67, "Te": -0.97}, "charges_of_unlike_sites_e": {"Te1": -1.07, "Te2": -0.88, "Te3": -0.95}, "mean_basin_volumes_Å3": {"Tl": 36.5, "Ce": 23.0, "Te": 43.6}}, "ground_state": {"method": "r²SCAN+rVV10", "program": "our DFT code", "energy_above_hull_meV_per_atom": 48, "magnetic_order": "antiferromagnetic", "kind_of_order_is_decided_in_this_method": false}, "notes_on_the_results": {"notes": ["The remaining notes are on the crystal's structure and ground state.", "The crystal's relaxation moved far from the starting structure.", "The magnetic order is undecided, since the states that were compared may fill their orbitals differently.", "The ground state's band edges weren't searched for again with spin–orbit coupling, so its gap with that may be too wide."]}, "run_times": {"this_property": ["Our DFT code, r²SCAN+rVV10 single point with Bader charges (28 atoms, 36 k-points, spin-polarised): 22 min on 16 vCPUs (Intel Xeon)."]}}